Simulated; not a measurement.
{"formula": "V2Pd4Pt3", "space_group": "C2/m", "property": "altermagnetism and spin splitting", "method": {"name": "r²SCAN", "program": "dft", "known_error": "Its classing of a given order agreed with a second analysis for all 137 antiferromagnets in our tests, so it is as sure as the calculated order and structure."}, "notes": ["The values leave out spin–orbit coupling.", "The remaining notes are on the crystal's structure and ground state.", "r²SCAN can give a metal moments that are too large, or that the real one lacks, and can choose the wrong order."], "values": {"is_altermagnet": false, "largest_spin_moment_within_a_sphere_μB": 1.29}, "structure": {"cell": {"a": 8.792, "b": 3.86, "c": 8.235, "beta": 109.73}, "sites": [["V", "4i", 0.3308, 0, 0.7723], ["Pd", "4i", 0.0015, 0, 0.6714], ["Pd", "4i", 0.3331, 0, 0.1075], ["Pt", "2a", 0, 0, 0], ["Pt", "4i", 0.328, 0, 0.4402]], "relaxed_in": "r²SCAN", "starting_structure": "a calculated one from the Alexandria database"}, "ground_state": {"method": "r²SCAN", "program": "dft", "energy_above_hull_meV_per_atom": 44, "magnetic_order": "antiferromagnetic"}, "notes_on_the_results": {"notes": ["In the calculated order, spins are opposed in all of the V–V pairs at 3.86 Å and in all at 3.92 Å. The real crystal's pattern can be another.", "It isn't an altermagnet, since a translation takes one spin's atoms to the other's, which makes the two spins' bands the same at every k-point. None of the orders that were searched is one."]}}